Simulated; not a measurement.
{"formula": "LiZnF4", "space_group": "P2_1/c", "property": "relaxed structure and formation energy", "method": {"name": "r²SCAN", "program": "dft", "known_error": "On oxides and halides in our tests, it missed measured formation enthalpies by 0.07 eV per atom and volumes by 1% on average. Its competing phases and elements may have used any of our builds. Put on one zero, their energies agreed within 0.13 meV per atom in nine of ten, but about one magnetic run in fifty ended in another state."}, "notes": ["A learned potential took the relaxation's first steps, and DFT finished it. No distortion of lower symmetry was looked for, except any that an order of spins or orbitals brings, so the crystal may be unstable against one.", "The hull is built from a list of measured and predicted phases of these elements, in the same method. Most of those were relaxed by a learned potential and then loosely by DFT, which in a few left the potential's cell as it was.", "A label such as F1 counts that element's sites, in the structure's order.", "The formation energy is relative to bcc Li, hcp Zn and F₂ molecules.", "Our list of phases has no other structure of this formula, so none was compared.", "r²SCAN can choose the wrong magnetic order, or give one to a crystal that really has none."], "caution": "Some of these results are doubtful; see the notes after them.", "structure": {"cell": {"a": 5.377, "b": 4.589, "c": 5.633, "beta": 113.21}, "sites": [["Li", "2a", 0, 0, 0], ["Zn", "2d", 0.5, 0, 0.5], ["F", "4e", 0.1654, 0.1806, 0.3528], ["F", "4e", 0.3528, 0.7136, 0.6448]], "relaxed_in": "r²SCAN", "before_relaxation": {"source": "a calculated one from the Alexandria database", "space_group": "P2_1/c", "cell": {"a": 5.516, "b": 4.682, "c": 5.756, "beta": 113.25}, "sites": [["Li", "2a", 0, 0, 0], ["Zn", "2d", 0.5, 0, 0.5], ["F", "4e", 0.1648, 0.1825, 0.3493], ["F", "4e", 0.3508, 0.7151, 0.6495]]}}, "values": {"formation_energy_eV_per_atom": -2.337, "energy_above_hull_meV_per_atom": 24, "cohesive_energy_eV_per_atom": 3.43, "band_gap_eV": 0.48, "gap_is_direct": false, "least_direct_gap_eV": 0.68, "density_g_per_cm3": 3.86, "volume_Å3_per_atom": 10.65, "magnetic_order": "ferromagnetic", "kind_of_order_is_decided_in_this_method": true, "net_moment_μB_per_formula_unit": 1.0, "dimensions_of_bonding": 3, "is_polar": false, "nearest_neighbours_Å": {"Zn–F": 1.85, "Li–F": 2.0}, "neighbours": {"Li": "6 F (2 at 2.00, 2 at 2.01 and 2 at 2.05 Å) [LiF₆ octahedron, angles 80 to 100°]", "Zn": "6 F (2 at 1.85, 2 at 1.88 and 2 at 2.08 Å) [ZnF₆ octahedron, uneven bonds, angles 81 to 99°]", "F1": "1 Zn at 1.85 Å and 2 Li at 2.01 and 2.05 Å", "F2": "2 Zn at 1.88 and 2.08 Å and 1 Li at 2.00 Å"}, "shortest_distances_of_other_pairs_Å": {"Li–Zn": 3.03, "Li–Li": 3.63, "Zn–Zn": 3.63}, "lowest_mixture_of_other_formulas": [{"formula": "ZnF2", "space_group": "P4_2/mnm", "share_of_atoms": 0.5, "formation_energy_eV_per_atom": -2.591, "structure_is_from": "the Materials Project"}, {"formula": "LiF", "space_group": "Fm-3m", "share_of_atoms": 0.333, "formation_energy_eV_per_atom": -3.171, "structure_is_from": "the Materials Project"}, {"formula": "F2", "space_group": "C2/c", "share_of_atoms": 0.167, "formation_energy_eV_per_atom": -0.048, "structure_is_from": "the Materials Project"}], "energy_above_that_mixture_meV_per_atom": 24}, "notes_on_the_results": {"notes": ["Through its 6 F, Li shares edges with 2 Zn, and corners with 4 Li (Li–F–Li 127°) and 4 Zn. Through its 6 F, Zn shares edges with 2 Li, and corners with 4 Li and 4 Zn (Zn–F–Zn 133°).", "The band gap is indirect, from Γ to a point near k = (0.57, 0, −0.3). Both edges of the gap belong to the minority spin. The least direct gap within one spin lies at a point near k = (0.34, 0, −0.25). Here k is in the reciprocal axes of the conventional cell.", "In r²SCAN, a gap as narrow as this crystal's is often half the real one, or less."]}, "run_times": {"relaxation_and_ground_state": ["The learned potential PET-MAD, first guess at the structure, which DFT may not use (12 atoms): 15 s on 4 vCPUs (Intel Xeon).", "r²SCAN single point, 7 runs (12 atoms): from 9 s (96 k-points, light settings) to 14 s (96 k-points, spin-polarised, light settings) on 4 vCPUs (Intel Xeon), summing to 82 s.", "r²SCAN single point, 12 runs (spin-polarised): from 4 s to 23 s (both of those: 24 atoms, 48 k-points, light settings) on 16 vCPUs, summing to 98 s.", "r²SCAN relaxation (12 atoms, 308 k-points, spin-polarised, 10 steps): 12 s on 16 vCPUs (AMD EPYC).", "r²SCAN single point with band energies, 3 runs (12 atoms, 288 k-points, spin-polarised): from 10 s (bands at 35 k-points) to 32 s (bands at 290 k-points) on 16 vCPUs (Intel Xeon), summing to 56 s.", "Together these used 51 vCPU-minutes."]}}